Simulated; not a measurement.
{"formula": "Sr4CoTiO8", "space_group": "Cmmm", "property": "band gap", "method": {"name": "HSE06, without phonons or spin–orbit coupling", "program": "dft", "known_error": "In our tests on 44 magnetic insulators of 3d metals, HSE06 missed the measured gap, mostly an edge of absorption, by 0.7 eV on average, and was usually too wide."}, "notes": ["Whether the gap is direct is judged in the zone of the magnetic cell, which is twice as large as the crystal's primitive cell and folds its bands.", "Excitations within a partly filled d shell can absorb light far below this gap.", "The remaining notes are on the crystal's structure and ground state.", "r²SCAN+U can choose the wrong magnetic order, or give one to a crystal that really has none."], "structure": {"cell": {"a": 5.403, "b": 12.521, "c": 5.396}, "sites": [["Sr", "4i", 0, 0.3554, 0], ["Sr", "4j", 0, 0.1436, 0.5], ["Co", "2a", 0, 0, 0], ["Ti", "2c", 0.5, 0, 0.5], ["O", "4i", 0, 0.1541, 0], ["O", "4j", 0, 0.3417, 0.5], ["O", "8o", 0.2459, 0, 0.2449]], "relaxed_in": "r²SCAN+U (U = 2.3 eV on Co and 1.4 eV on Ti)", "starting_structure": "a guess, made by putting other elements into another crystal's structure, and relaxing or resizing it with learned potentials"}, "values": {"band_gap_eV": 2.69, "gap_type": "direct", "least_direct_gap_eV": 2.69, "sizes_of_the_largest_moments_within_atomic_spheres_μB": {"Co": 0.99}}, "ground_state": {"method": "r²SCAN+U", "program": "dft", "energy_above_hull_meV_per_atom": 0, "band_gap_eV": 1.56, "magnetic_order": "antiferromagnetic"}, "run_times": {"this_property": ["HSE06 single point with band energies (28 atoms, 24 k-points, bands at 3 k-points, spin-polarised): 3.1 min on 16 vCPUs (AMD EPYC)."]}}